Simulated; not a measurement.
{"step": "Rh(CH2CHCH2)* + O* → Rh(CH2CHCH)* + OH*", "face": "Rh(211)", "about": "Part of a network of reactions for the thermal atomic layer deposition of Rh on itself. The slab was cut from the crystal at rev-vdW-DF2's lattice (a = 3.811 Å), and is 8.4 Å thick, with its lowest 50% of atoms held. It has (111) terraces three atoms wide, between (100) steps. In rev-vdW-DF2's tests of this slab with Cl, CO and an adatom, a finer k-mesh than the energies' moved an energy of adsorption by up to 0.02 eV (1.3%), a wider cell (where the site was the same) by 0.006 eV (0.4%), and more held layers by 0.03 eV (1.7%), where the percentages are of those energies' mean size. The clean slab has no moment in rev-vdW-DF2, but r²SCAN+rVV10 has a magnetic state that is 2 meV an atom lower, which isn't used.", "method": "Plane-wave PAW DFT in our DFT code. rev-vdW-DF2 made the structures and vibrations, from starts that learned potentials proposed, and r²SCAN+rVV10, optB88-vdW and RPBE are single points on those structures. optB88-vdW is close kin to rev-vdW-DF2, so their agreement shows little, and RPBE has no dispersion, so it binds large fragments too weakly. A star marks what is adsorbed. Each fragment is alone in its cell on a clean face, where a film that grows is crowded and rough. Energies are electronic, with no zero-point energy unless they say so. The slab is Rh72, with its lowest 36 atoms held, in a cell of 1.07 nm² by 25 Å, with a dipole correction. Its k-mesh is 2×2 shifted for structures and 3×3 for energies, which are extrapolated from a Gaussian smearing of 0.2 eV. Each energy had a search for lower electronic states. rev-vdW-DF2's also tested for a magnet, and the other methods have spin only where it found one. Wavenumbers are with the slab held still, so by the reduced mass the stretch of a bond to one of its atoms is too low, by up to about half where that atom is much the lighter. Reactants and products are each at their lowest found, and apart, from runs that aren't among those timed here. Atoms count as bonded within 1.22 times the sum of their covalent radii plus 0.1 Å, and hollows of different stacking aren't told apart.", "search": "The learned potential PET-MAD began 18 scans and 40 guesses with the bonds half made, and refined the lowest, which it also tried at 24 other places. Another learned potential climbed from 32 copies of the lowest tops. DFT tried 2 of the lowest paths, and a lower one may exist. Moves between sites and conformers are taken to be faster than the step. One calculator jumped between all these structures, which is the likely cause of any warning on its trajectory's energy.", "known_errors": ["Against 15 barriers of small molecules on Ru, Rh, Ir and NiAl, derived from measurements (three are those of functionals that match molecular beams, one of them RPBE), the mean absolute error was 0.41 eV (46% of the mean size) in rev-vdW-DF2, 0.50 (55%) in r²SCAN+rVV10, 0.35 (39%) in optB88-vdW and 0.16 (18%) in RPBE. On average rev-vdW-DF2 put the 7 from the gas 0.56 eV (77%) too low, the 5 splittings on the surface 0.29 eV (31%) too low and the 3 recombinations 0.28 eV (22%) too high. In rev-vdW-DF2, 29 differences between them of over 0.2 eV (0.87 on average) were 58% off, and 86% had the right sign. So rev-vdW-DF2 missed our pass mark (0.2 eV and 25%, with differences under 50% off and 85% right in sign). RPBE met it. Trends between faces are barely tested. No measured case had a halogen, a precursor or a large ligand, or was on Mo or a silicide.", "In all 26 whole reactions that were checked against tabulated enthalpies (of metal halides, carbonyls and RuO₄), all four methods put the way from the gaseous precursor to the film too far uphill, by a mean 1.6 to 1.9 eV a molecule (47% to 57% of the mean size). Their spread doesn't show this error, and how it's shared among the steps is unknown.", "A random 162 steps were searched again on PET-MAD alone, about three times as hard and from another seed. In rev-vdW-DF2 its top was over 0.1 eV lower (about 14% of a typical barrier) in 24, and that much higher in 11. Only 10 of the lower ones were converged saddles that lead to the products, and those were at most 0.5 eV lower.", "As a test of the program alone, VASP made r²SCAN+rVV10 single points on the same structures for 1099 steps of smaller fragments without spin. Its barriers differed from our DFT code's by a mean 0.004 eV (0.6% of their mean size), and by at most 0.03."], "outcome": "The top is a saddle that was converged on DFT's forces, with a negative curvature along its mode. DFT relaxations from its two sides gave the structures before and after it. Those could stop at 0.05 eV/Å, so either may be a shelf and no true minimum.", "top_above_the_reactants_eV": {"rev-vdW-DF2": 1.24, "r²SCAN+rVV10": 1.33, "optB88-vdW": 1.25, "RPBE": 1.35, "range": "0.11 eV, 9% of their mean size (0.09 eV without RPBE)"}, "reaction_energy_eV": {"rev-vdW-DF2": -0.14, "r²SCAN+rVV10": -0.22, "optB88-vdW": -0.13, "RPBE": -0.1, "range": "0.12 eV, 81% of their mean size (0.09 eV without RPBE)", "signs": "agree"}, "rates": {"about": "By transition-state theory, at kT/h over the highest in free energy of the top and the two sides, with no tunnelling, diffusion or count of equivalent paths. Where two fragments meet, a constant is per site, and is to be multiplied by both coverages. The adsorbate's atoms vibrate harmonically on a rigid slab, with imaginary modes and those under 50 cm⁻¹ raised to that, which understates the entropy of what is loosely bound.", "°C": [200, 300, 400], "forward": {"rev-vdW-DF2_zero_point_change_to_the_top_eV": -0.13, "rev-vdW-DF2_prefactor_over_the_top_at_300_°C_per_s": "2.1e+12", "log10_rate_constant_per_s": {"rev-vdW-DF2": [0.5, 2.6, 4.1], "r²SCAN+rVV10": [-0.5, 1.8, 3.4], "optB88-vdW": [0.4, 2.5, 4.0], "RPBE": [-0.7, 1.6, 3.3], "range": [1.2, 1.0, 0.8], "range_without_RPBE": [1.0, 0.8, 0.7]}}, "backward": {"rev-vdW-DF2_zero_point_change_to_the_top_eV": -0.13, "rev-vdW-DF2_prefactor_over_the_top_at_300_°C_per_s": "2.8e+12", "log10_rate_constant_per_s": {"rev-vdW-DF2": [-0.9, 1.4, 3.1], "r²SCAN+rVV10": [-2.7, 0.0, 1.9], "optB88-vdW": [-0.8, 1.5, 3.1], "RPBE": [-1.6, 0.9, 2.6], "range": [1.9, 1.5, 1.2], "range_without_RPBE": [1.9, 1.5, 1.2]}}}, "in_rev-vdW-DF2": {"apart": {"Rh(CH2CHCH2)*": "Rh to 5 Rh; C to 1 Rh (×2); C to 2 Rh", "O*": "O to 2 Rh", "Rh(CH2CHCH)*": "Rh to 5 Rh; C to 1 Rh (×3)", "OH*": "O to 2 Rh"}, "along_the_path": {"before": {"eV_against_the_top_on_the_structures_mesh": -0.91, "parting_C7–H8_Å": 1.1, "forming_H8–O10_Å": 2.48, "bonded": "Rh to 5 Rh; C to 1 Rh; O to 2 Rh"}, "top": {"eV_against_the_top_on_the_structures_mesh": 0.0, "parting_C7–H8_Å": 1.4, "forming_H8–O10_Å": 1.25, "bonded": "Rh to 5 Rh; C to 1 Rh; O to 2 Rh"}, "after": {"eV_against_the_top_on_the_structures_mesh": -0.89, "parting_C7–H8_Å": 2.95, "forming_H8–O10_Å": 0.98, "bonded": "Rh to 5 Rh; C to 1 Rh; O to 2 Rh"}}, "at_the_top": {"bonds_to_the_slab_Å": {"Rh1–Rh(s)": [2.53, 2.62, 2.62, 2.68, 2.69], "C7–Rh(s)": [2.05], "O10–Rh(s)": [1.99, 2.0]}, "own_bonds_Å": {"Rh1–C2": 2.14, "Rh1–C5": 2.19, "C2–C5": 1.43, "C5–C7": 1.44, "C7–H8": 1.4, "H8–O10": 1.25}, "bader_charge_e": -0.62, "bader_charges_e": {"Rh1": 0.13, "C2": -0.12, "C5": -0.08, "C7": -0.26, "O10": -0.82}, "work_function_eV": {"clean": 5.15, "with_it": 5.0}, "d_band_centre_of_the_bonded_atoms_when_clean_eV": -1.73, "largest_move_of_a_slab_atom_Å": 0.14, "wavenumbers_cm-1": "1541i 71 118 123 146 162 202 299 308 373 422 445 515 581 688 749 865 878 925 1050 1108 1168 1185 1246 1360 1434 2949 2989 3009 3094", "structure_Å": "Rh1 0.00 0.00 0.76; C2 -0.60 0.63 2.72; H3 -1.68 0.57 2.85; H4 0.00 0.07 3.46; C5 -0.03 1.76 2.06; H6 1.04 1.97 2.22; C7 -0.80 2.74 1.35; H8 -0.13 3.94 1.60; H9 -1.88 2.70 1.59; O10 0.65 4.92 1.54; Rh(s) -0.95 0.86 -1.42; Rh(s) 1.19 -0.87 -1.39; Rh(s) 1.51 1.68 -0.69; Rh(s) -0.25 -2.57 0.03; Rh(s) -2.35 -0.88 0.03; Rh(s) -0.62 3.34 -0.60; Rh(s) -0.26 5.93 0.08; Rh(s) 1.83 4.26 0.07"}}, "run_times": ["a search for a fragment's poses with the learned potential PET-MAD (81 atoms): 328 s on 16 vCPUs (AMD EPYC).", "a search for a step's saddles with the learned potential PET-MAD (82 atoms): 1,892 s on 16 vCPUs (AMD EPYC).", "rev-vdW-DF2 search for a saddle and its ends in our DFT code, with the learned potential PET-MAD choosing the steps, 2 runs (82 atoms): 1,963 to 1,998 s each on 16 vCPUs (Intel Xeon).", "rev-vdW-DF2 relaxation of a slab in our DFT code (72 atoms): 34 s on 16 vCPUs (AMD EPYC).", "rev-vdW-DF2 single point on a slab in our DFT code, with a search for lower electronic states, 3 runs (72 to 82 atoms): 25 to 431 s each on 16 vCPUs (AMD EPYC).", "r²SCAN+rVV10 single point on a slab in our DFT code, with a search for lower electronic states, 2 runs (72 to 82 atoms): 122 to 164 s each on 16 vCPUs (AMD EPYC).", "optB88-vdW single point on a slab in our DFT code, with a search for lower electronic states, 2 runs (72 to 82 atoms): 38 to 59 s each on 16 vCPUs (AMD EPYC).", "RPBE single point on a slab in our DFT code, with a search for lower electronic states, 2 runs (72 to 82 atoms): 29 to 70 s each on 16 vCPUs (AMD EPYC).", "searches for saddles and their ends with a learned potential, and not DFT (82 atoms): 18 s on one shared H100.", "rev-vdW-DF2 force constants of an adsorbate by finite differences in our DFT code, 2 runs (82 atoms): 931 to 1,959 s each on 16 vCPUs (Intel Xeon)."]}